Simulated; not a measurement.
{"series": "Knocking Ga, kicked with any ligands of its own, off a rearranged form of amorphous InGaZnO₄ with OH, along the normal, after a modification (8 in the cell, or 6.9 per nm²)", "what_changes": "the modifier, and with it the site", "about": "These values are gathered from the members' own records, and the series may have further members that aren't given here. A pair of members is compared in the methods that have both. The methods disagree on it if two put it in opposite orders, each by more than any stated margin, and it's otherwise too close to tell if one is within that margin. Signs are counted likewise. A percentage is null where the mean size is within the margin. Agreement between methods doesn't show that they're right.", "quantities": [{"quantity": "the least kick that takes it off, in eV", "methods_and_checks": ["Molecular dynamics in r²SCAN in VASP, on few k-points, with each threshold found to within 3%. Where surfaces are compared, each has one site, chosen for its few bonds to the host, and beside a foreign atom if any is. It needn't be the easiest site. A group's atoms all get the same velocity, and the threshold for a recoil of just one of them could be quite different. A sample was searched again in other functionals. Three thresholds in r²SCAN were checked against electron-beam damage. A threshold's largest part is the energy to free an atom, which was checked by 24 elements' cohesive energies, without zero-point or spin–orbit terms. In r²SCAN those are a mean of 0.36 eV (6%) off, and the differences between elements 0.51 eV (25%), of which 94% have the right sign. The three thresholds meet the marks that were set beforehand, and those differences miss theirs, of 20%. Neither check has a surface of this sort, so it's unchecked."], "members": [{"member": "OH replaced by Br: GaBr from atom 85, with 3 bonds to Br and O", "note": "A weaker kick tears the group apart, so this doesn't show how strongly its leading atom is held. It probably has to squeeze past another atom. Its own record lists doubts.", "r²SCAN": 17.6}, {"member": "added HF: GaF₂ from atom 70, with 2 bonds to O", "r²SCAN": 11.5}]}, {"quantity": "the frozen removal energy, in eV", "methods_and_checks": ["In VASP, on few k-points. The energy to take the kicked atoms far away with every atom frozen, theirs and the slab's, as single points on the r²SCAN structure. The slab and the free atoms are each neutral, and each the lowest that a few starting spins led to. The other methods start from r²SCAN's electronic states, and only rVV10 has long-range dispersion. Nothing relaxes, so it's more than a desorption energy. It can't be measured."], "members": [{"member": "OH replaced by Br: GaBr from atom 85, with 3 bonds to Br and O", "note": "Its own record lists doubts.", "r²SCAN": 7.21, "r²SCAN+rVV10": 7.62, "PBEsol": 6.95, "RPBE": 5.43, "HSE06": 7.23}, {"member": "added HF: GaF₂ from atom 70, with 2 bonds to O", "r²SCAN": 6.97, "r²SCAN+rVV10": 7.22, "PBEsol": 6.82, "RPBE": 5.52, "HSE06": 7.03}], "agreement": {"margin": 0.1, "all methods": {"on_each_member's_sign": {"agree": 2, "disagree": 0}, "on_each_pair's_order": {"agree": 0, "disagree": 0, "too_close_to_tell": 1}}, "r²SCAN+rVV10 against r²SCAN": {"on_each_member's_sign": {"agree": 2, "disagree": 0}, "on_each_pair's_order": {"agree": 1, "disagree": 0}, "mean_difference": 0.33, "mean_absolute_difference_as_percent_of_the_mean_size": 4.7, "mean_absolute_difference_in_changes_between_members_as_percent_of_their_mean_size": 66.7}, "PBEsol against r²SCAN": {"on_each_member's_sign": {"agree": 2, "disagree": 0}, "on_each_pair's_order": {"agree": 1, "disagree": 0}, "mean_difference": -0.205, "mean_absolute_difference_as_percent_of_the_mean_size": 2.9, "mean_absolute_difference_in_changes_between_members_as_percent_of_their_mean_size": 45.8}, "RPBE against r²SCAN": {"on_each_member's_sign": {"agree": 2, "disagree": 0}, "on_each_pair's_order": {"agree": 0, "disagree": 0, "too_close_to_tell": 1}, "mean_difference": -1.62, "mean_absolute_difference_as_percent_of_the_mean_size": 22.8, "mean_absolute_difference_in_changes_between_members_as_percent_of_their_mean_size": 137.5}, "HSE06 against r²SCAN": {"on_each_member's_sign": {"agree": 2, "disagree": 0}, "on_each_pair's_order": {"agree": 1, "disagree": 0}, "mean_difference": 0.04, "mean_absolute_difference_as_percent_of_the_mean_size": 0.6, "mean_absolute_difference_in_changes_between_members_as_percent_of_their_mean_size": 16.7}}}]}